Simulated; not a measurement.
{"formula": "CsFeO2", "space_group": "Fd-3m", "property": "magnetic ground state among collinear orders", "method": {"name": "r²SCAN+U (U = 2.5 eV on Fe)", "program": "dft", "known_error": "On oxides and halides with a U in our tests, it told rightly whether a magnet has a net moment or is an antiferromagnet in 158 of 184, missed measured ordered moments by 0.3 μB on average, and gave an order to 10 of 11 that really have none. Its competing phases and elements may have used one too. Put on one zero, their energies agreed within 0.13 meV per atom in nine of ten, but about one magnetic run in fifty ended in another state."}, "notes": ["The moments are spins alone, and a site's is that within a sphere whose radius is about 0.4 of its atom's shortest bond.", "A real form can lie above another if it is made at high pressure or temperature. DFT can also misrank two forms, as r²SCAN puts rutile above anatase, and hcp Co above bcc.", "In our tests on oxides, the gap in r²SCAN with a U missed measured ones by 0.5 eV on average, and was about as often too wide as too narrow."], "caution": "Some of these results are doubtful; see the notes after them.", "values": {"magnetic_order": "antiferromagnetic", "kind_of_order_is_decided_in_this_method": true, "net_moment_μB_per_formula_unit": 0.0, "site_moments_μB": {"Fe": [3.64, -3.64]}, "list_of_orders": [{"order": "the ground state's order (spins opposed in all of the Fe–Fe pairs at 3.73 Å)", "energy_meV_per_magnetic_atom": -384}, {"order": "spins opposed in 3/4 of the Fe–Fe pairs at 3.73 Å", "energy_meV_per_magnetic_atom": -296}, {"order": "spins opposed in half of the Fe–Fe pairs at 3.73 Å", "energy_meV_per_magnetic_atom": -203}, {"order": "spins opposed in 1/4 of the Fe–Fe pairs at 3.73 Å", "energy_meV_per_magnetic_atom": -105}, {"order": "parallel spins", "energy_meV_per_magnetic_atom": 0}]}, "structure": {"origin_choice": 2, "cell": {"a": 8.538}, "sites": [["Cs", "8a", 0.125, 0.125, 0.125], ["Fe", "8b", 0.375, 0.375, 0.375], ["O", "16d", 0.5, 0.5, 0.5]], "relaxed_in": "r²SCAN+U (U = 2.5 eV on Fe)", "starting_structure": "a calculated one from the Materials Project"}, "ground_state": {"method": "r²SCAN+U", "program": "dft", "energy_above_hull_meV_per_atom": 23}, "notes_on_the_results": {"notes": ["By their coarse meshes of k-points, the list's energies can be several meV off.", "The crystal lies 23 meV per atom above another structure of this formula, one from the Materials Project in space group Pbca.", "Spins are opposed in all of the Fe–Fe pairs at 3.70 Å. The spins form alternating (100) layers, 2.1 Å apart. The pairs that O bridges at over 140° are Fe–O–Fe at 3.70 Å (180°), all opposed.", "This is the lowest state found from six collinear starts. The list's distances and energies, per Fe, are from rougher runs with fewer k-points, on the structure relaxed from parallel spins. With the two compared states relaxed and with the full k-points, this state lies 399 meV per Fe below parallel spins. The list leaves out the state without moments, which lies at +3379."]}}